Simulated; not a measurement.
{"formula": "Fe4CuZn4", "space_group": "I4/mmm", "property": "Bader charges", "method": {"name": "r²SCAN, with Bader's analysis of the density", "program": "our DFT code", "known_error": "In our tests on over 100 crystals, our DFT code's and VASP's mean charges of an element differed by 0.01 e in the median, and by about 0.3 e at most, in perchlorates, where our DFT code's match a calculation with all the electrons."}, "notes": ["A Bader charge is not an oxidation state: in a salt it's usually smaller, and in an alloy it also counts how the atoms share the space.", "Our own script averages the atoms' charges, and gives any maximum of the density on a bond between two like atoms of a non-metal or metalloid to those atoms.", "Electrons between the atoms, as in an electride, count as an atom's unless the density has a maximum there.", "The remaining notes are on the crystal's structure and ground state.", "r²SCAN puts the magnetic metals Cr, Fe and Co too low in energy beside many of their compounds, so one that has been made can seem unstable, most of all where that element is among its competing phases.", "r²SCAN can give a metal moments that are too large, or that the real one lacks, and can choose the wrong order."], "structure": {"cell": {"a": 8.455, "c": 3.156}, "sites": [["Fe", "8i", 0.342, 0, 0], ["Cu", "2a", 0, 0, 0], ["Zn", "8h", 0.3347, 0.3347, 0]], "relaxed_in": "r²SCAN", "starting_structure": "a calculated one from the Alexandria database"}, "values": {"mean_charges_e": {"Fe": 0.08, "Cu": -0.26, "Zn": -0.01}, "mean_basin_volumes_Å3": {"Fe": 12.2, "Cu": 13.0, "Zn": 12.8}}, "ground_state": {"method": "r²SCAN", "program": "our DFT code", "energy_above_hull_meV_per_atom": 33, "magnetic_order": "ferromagnetic"}, "run_times": {"this_property": ["Our DFT code, r²SCAN single point with Bader charges (9 atoms, 1,296 k-points, spin-polarised): 44 s on 16 vCPUs (Intel Xeon)."]}}